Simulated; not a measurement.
{"series": "Core levels after adsorption of HfF4 on Ru(0001)", "what_changes": "how the surface is ended", "about": "These values are gathered from the members' own records, and the series may have further members that aren't given here. A pair of members is compared in the methods that have both. The methods disagree on it if two put it in opposite orders, each by more than any stated margin, and it's otherwise too close to tell if one is within that margin. Signs are counted likewise. A percentage is null where the mean size is within the margin. Agreement between methods doesn't show that they're right.", "quantities": [{"quantity": "Hf 4f7/2 binding energy from the Fermi level, in eV", "methods_and_checks": ["Plane-wave PAW DFT in VASP 6.6.1, as the difference of total energies with and without a core hole, corrected on a surface for the hole's periodic images. Each functional takes the same structure, which r²SCAN+rVV10 in our DFT code relaxed, mostly from a learned potential's proposal. Each element's binding energies are tied to one measured line, so the functionals' agreement on their size shows little, and it's their changes between members that test them. The runs have a frozen core, and on our test molecules r²SCAN's 2p shifts of Al, Si, P and S were on average 6 to 7% larger than all-electron PySCF's, by up to 0.6 eV, and some metals' were off by as large a share or more. A small shift whose initial- and final-state parts nearly cancel can be off by a larger one. A member with unlike atoms of an element gives the sort that its note names. Unless the quantity names an element, that atom can be of another element from one member to the next, as the one that binds comes first. Outside metals each face has its own zero, its vacuum level, so a change of binding energy between faces includes that of their potentials, and spectra wouldn't show it as it stands. Members can differ in their site and coverage, and their own records have the known errors."], "members": [{"member": "bare Ru(0001)", "note": "4f7/2 of Hf in HfF4, bonded to 4 F, and to Ru of the surface; its sort is unchecked against measurements", "r²SCAN": 15.79, "RPBE": 15.67, "PBEsol": 15.57}, {"member": "Ru(0001), with a quarter layer of O in hcp hollows (2×2)", "note": "4f7/2 of Hf in HfF4, bonded to 4 F, and to O of the surface; its sort is unchecked against measurements", "r²SCAN": 16.51, "RPBE": 16.32, "PBEsol": 16.17}], "agreement": {"margin": 0.1, "all methods": {"on_each_member's_sign": {"agree": 2, "disagree": 0}, "on_each_pair's_order": {"agree": 1, "disagree": 0}}, "RPBE against r²SCAN": {"on_each_member's_sign": {"agree": 2, "disagree": 0}, "on_each_pair's_order": {"agree": 1, "disagree": 0}, "mean_difference": -0.155, "mean_absolute_difference_as_percent_of_the_mean_size": 1.0, "mean_absolute_difference_in_changes_between_members_as_percent_of_their_mean_size": 9.7}, "PBEsol against r²SCAN": {"on_each_member's_sign": {"agree": 2, "disagree": 0}, "on_each_pair's_order": {"agree": 1, "disagree": 0}, "mean_difference": -0.28, "mean_absolute_difference_as_percent_of_the_mean_size": 1.7, "mean_absolute_difference_in_changes_between_members_as_percent_of_their_mean_size": 16.7}}}, {"quantity": "shift from free HfF4's Hf bonded to 4 F, in eV", "methods_and_checks": ["Plane-wave PAW DFT in VASP 6.6.1, as the difference of total energies with and without a core hole, corrected on a surface for the hole's periodic images. Each functional takes the same structure, which r²SCAN+rVV10 in our DFT code relaxed, mostly from a learned potential's proposal. Each element's binding energies are tied to one measured line, so the functionals' agreement on their size shows little, and it's their changes between members that test them. The runs have a frozen core, and on our test molecules r²SCAN's 2p shifts of Al, Si, P and S were on average 6 to 7% larger than all-electron PySCF's, by up to 0.6 eV, and some metals' were off by as large a share or more. A small shift whose initial- and final-state parts nearly cancel can be off by a larger one. A member with unlike atoms of an element gives the sort that its note names. Unless the quantity names an element, that atom can be of another element from one member to the next, as the one that binds comes first. Outside metals each face has its own zero, its vacuum level, so a change of binding energy between faces includes that of their potentials, and spectra wouldn't show it as it stands. Members can differ in their site and coverage, and their own records have the known errors."], "members": [{"member": "bare Ru(0001)", "note": "4f7/2 of Hf in HfF4, bonded to 4 F, and to Ru of the surface; counted from free HfF4's Hf bonded to 4 F; its sort is unchecked against measurements", "r²SCAN": -4.37, "RPBE": -4.27, "PBEsol": -4.11}, {"member": "Ru(0001), with a quarter layer of O in hcp hollows (2×2)", "note": "4f7/2 of Hf in HfF4, bonded to 4 F, and to O of the surface; counted from free HfF4's Hf bonded to 4 F; its sort is unchecked against measurements", "r²SCAN": -3.49, "RPBE": -3.46, "PBEsol": -3.38}], "agreement": {"margin": 0.1, "all methods": {"on_each_member's_sign": {"agree": 2, "disagree": 0}, "on_each_pair's_order": {"agree": 1, "disagree": 0}}, "RPBE against r²SCAN": {"on_each_member's_sign": {"agree": 2, "disagree": 0}, "on_each_pair's_order": {"agree": 1, "disagree": 0}, "mean_difference": 0.065, "mean_absolute_difference_as_percent_of_the_mean_size": 1.7, "mean_absolute_difference_in_changes_between_members_as_percent_of_their_mean_size": 8.0}, "PBEsol against r²SCAN": {"on_each_member's_sign": {"agree": 2, "disagree": 0}, "on_each_pair's_order": {"agree": 1, "disagree": 0}, "mean_difference": 0.185, "mean_absolute_difference_as_percent_of_the_mean_size": 4.7, "mean_absolute_difference_in_changes_between_members_as_percent_of_their_mean_size": 17.0}}}, {"quantity": "F 1s binding energy from the Fermi level, in eV", "methods_and_checks": ["Plane-wave PAW DFT in VASP 6.6.1, as the difference of total energies with and without a core hole, corrected on a surface for the hole's periodic images. Each functional takes the same structure, which r²SCAN+rVV10 in our DFT code relaxed, mostly from a learned potential's proposal. Each element's binding energies are tied to one measured line, so the functionals' agreement on their size shows little, and it's their changes between members that test them. The runs have a frozen core, and on our test molecules r²SCAN's 2p shifts of Al, Si, P and S were on average 6 to 7% larger than all-electron PySCF's, by up to 0.6 eV, and some metals' were off by as large a share or more. A small shift whose initial- and final-state parts nearly cancel can be off by a larger one. A member with unlike atoms of an element gives the sort that its note names. Unless the quantity names an element, that atom can be of another element from one member to the next, as the one that binds comes first. Outside metals each face has its own zero, its vacuum level, so a change of binding energy between faces includes that of their potentials, and spectra wouldn't show it as it stands. Members can differ in their site and coverage, and their own records have the known errors."], "members": [{"member": "bare Ru(0001)", "note": "1s of F in HfF4, bonded to Hf, and to Ru of the surface; its sort is unchecked against measurements", "r²SCAN": 684.05, "RPBE": 683.99, "PBEsol": 684.06}, {"member": "Ru(0001), with a quarter layer of O in hcp hollows (2×2)", "note": "1s of F in HfF4, bonded to Hf, and to Ru of the surface; its sort is unchecked against measurements", "r²SCAN": 684.03, "RPBE": 683.97, "PBEsol": 684.03}], "agreement": {"margin": 0.1, "all methods": {"on_each_member's_sign": {"agree": 2, "disagree": 0}, "on_each_pair's_order": {"agree": 0, "disagree": 0, "too_close_to_tell": 1}}, "RPBE against r²SCAN": {"on_each_member's_sign": {"agree": 2, "disagree": 0}, "on_each_pair's_order": {"agree": 0, "disagree": 0, "too_close_to_tell": 1}, "mean_difference": -0.06, "mean_absolute_difference_as_percent_of_the_mean_size": 0.0, "mean_absolute_difference_in_changes_between_members_as_percent_of_their_mean_size": null}, "PBEsol against r²SCAN": {"on_each_member's_sign": {"agree": 2, "disagree": 0}, "on_each_pair's_order": {"agree": 0, "disagree": 0, "too_close_to_tell": 1}, "mean_difference": 0.005, "mean_absolute_difference_as_percent_of_the_mean_size": 0.0, "mean_absolute_difference_in_changes_between_members_as_percent_of_their_mean_size": null}}}, {"quantity": "shift from free HfF4's F bonded to Hf, in eV", "methods_and_checks": ["Plane-wave PAW DFT in VASP 6.6.1, as the difference of total energies with and without a core hole, corrected on a surface for the hole's periodic images. Each functional takes the same structure, which r²SCAN+rVV10 in our DFT code relaxed, mostly from a learned potential's proposal. Each element's binding energies are tied to one measured line, so the functionals' agreement on their size shows little, and it's their changes between members that test them. The runs have a frozen core, and on our test molecules r²SCAN's 2p shifts of Al, Si, P and S were on average 6 to 7% larger than all-electron PySCF's, by up to 0.6 eV, and some metals' were off by as large a share or more. A small shift whose initial- and final-state parts nearly cancel can be off by a larger one. A member with unlike atoms of an element gives the sort that its note names. Unless the quantity names an element, that atom can be of another element from one member to the next, as the one that binds comes first. Outside metals each face has its own zero, its vacuum level, so a change of binding energy between faces includes that of their potentials, and spectra wouldn't show it as it stands. Members can differ in their site and coverage, and their own records have the known errors."], "members": [{"member": "bare Ru(0001)", "note": "1s of F in HfF4, bonded to Hf, and to Ru of the surface; counted from free HfF4's F bonded to Hf; its sort is unchecked against measurements", "r²SCAN": -3.5, "RPBE": -3.57, "PBEsol": -3.39}, {"member": "Ru(0001), with a quarter layer of O in hcp hollows (2×2)", "note": "1s of F in HfF4, bonded to Hf, and to Ru of the surface; counted from free HfF4's F bonded to Hf; its sort is unchecked against measurements", "r²SCAN": -3.36, "RPBE": -3.43, "PBEsol": -3.29}], "agreement": {"margin": 0.1, "all methods": {"on_each_member's_sign": {"agree": 2, "disagree": 0}, "on_each_pair's_order": {"agree": 0, "disagree": 0, "too_close_to_tell": 1}}, "RPBE against r²SCAN": {"on_each_member's_sign": {"agree": 2, "disagree": 0}, "on_each_pair's_order": {"agree": 1, "disagree": 0}, "mean_difference": -0.07, "mean_absolute_difference_as_percent_of_the_mean_size": 2.0, "mean_absolute_difference_in_changes_between_members_as_percent_of_their_mean_size": 0.0}, "PBEsol against r²SCAN": {"on_each_member's_sign": {"agree": 2, "disagree": 0}, "on_each_pair's_order": {"agree": 0, "disagree": 0, "too_close_to_tell": 1}, "mean_difference": 0.09, "mean_absolute_difference_as_percent_of_the_mean_size": 2.6, "mean_absolute_difference_in_changes_between_members_as_percent_of_their_mean_size": 28.6}}}, {"quantity": "shift from the substrate's own line, of a surface atom that the species has changed, in eV", "methods_and_checks": ["Plane-wave PAW DFT in VASP 6.6.1, as the difference of total energies with and without a core hole, corrected on a surface for the hole's periodic images. Each functional takes the same structure, which r²SCAN+rVV10 in our DFT code relaxed, mostly from a learned potential's proposal. Each element's binding energies are tied to one measured line, so the functionals' agreement on their size shows little, and it's their changes between members that test them. The runs have a frozen core, and on our test molecules r²SCAN's 2p shifts of Al, Si, P and S were on average 6 to 7% larger than all-electron PySCF's, by up to 0.6 eV, and some metals' were off by as large a share or more. A small shift whose initial- and final-state parts nearly cancel can be off by a larger one. A member with unlike atoms of an element gives the sort that its note names. Unless the quantity names an element, that atom can be of another element from one member to the next, as the one that binds comes first. Outside metals each face has its own zero, its vacuum level, so a change of binding energy between faces includes that of their potentials, and spectra wouldn't show it as it stands. Members can differ in their site and coverage, and their own records have the known errors."], "members": [{"member": "bare Ru(0001)", "note": "3d5/2 of surface Ru bonded to 9 Ru, and to F of the species; its sort is unchecked against measurements", "r²SCAN": -0.17, "RPBE": -0.18, "PBEsol": -0.15}, {"member": "Ru(0001), with a quarter layer of O in hcp hollows (2×2)", "note": "3d5/2 of surface Ru bonded to 9 Ru, and to F of the species; its sort is unchecked against measurements", "r²SCAN": -0.35, "RPBE": -0.33, "PBEsol": -0.3}], "agreement": {"margin": 0.1, "all methods": {"on_each_member's_sign": {"agree": 2, "disagree": 0}, "on_each_pair's_order": {"agree": 1, "disagree": 0}}, "RPBE against r²SCAN": {"on_each_member's_sign": {"agree": 2, "disagree": 0}, "on_each_pair's_order": {"agree": 1, "disagree": 0}, "mean_difference": 0.005, "mean_absolute_difference_as_percent_of_the_mean_size": 5.8, "mean_absolute_difference_in_changes_between_members_as_percent_of_their_mean_size": 16.7}, "PBEsol against r²SCAN": {"on_each_member's_sign": {"agree": 2, "disagree": 0}, "on_each_pair's_order": {"agree": 1, "disagree": 0}, "mean_difference": 0.035, "mean_absolute_difference_as_percent_of_the_mean_size": 13.5, "mean_absolute_difference_in_changes_between_members_as_percent_of_their_mean_size": 16.7}}}]}